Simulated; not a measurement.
{"formula": "Rb3K2InBr6", "space_group": "C2/m", "property": "orbital make-up of the electronic states", "method": {"name": "r²SCAN+rVV10, with Löwdin's projections of the states", "program": "our DFT code", "known_error": "In our tests on 61 crystals, our DFT code and VASP agreed within 0.05 eV on a centre and 1 point on a share nine times in ten, but another choice of orbitals often changes a share by 10 to 60% of itself, and typically moves a centre by 0.1 eV, or by 0.3 for an early metal's d and 0.7 for a metal's p."}, "notes": ["Our DFT code projects the states on free atoms' orbitals, made orthogonal by Löwdin's method, and our own script averages over energy, so counts and shares are approximate.", "A shell's centre is the mean energy of the middle 80% of its filled states, over all its element's atoms, and its marks are the means around their 10% and 90% points. Its count includes its share of the bonds, so a formally empty shell has one too.", "Energies are from the valence-band top, and states are counted down to −17 eV. A shell may have gaps between its marks, so its centre is a mean and needn't be a level. Weight in a distant band can pull a mark far out, and the centre too.", "The shares of the highest filled and the lowest empty state are means over any states that are degenerate with them. Those within 0.3 eV can differ, since a flatter band nearby can outweigh that state.", "The rest of the states lies in shells that aren't named, such as most elements' outer s, or in no orbital, as between the atoms. Most metals' empty p shells aren't projected on, so their neighbours' counts and shares take in part of that weight.", "These states are calculated without spin–orbit coupling, which would split Br 4p, In 5p and Rb 4p.", "The remaining notes are on the crystal's structure and ground state.", "The gap of a halide in r²SCAN+rVV10 is typically 25 to 35% too narrow, by our tests."], "values": {"filled_shells": {"Rb 4p": {"electrons_per_atom": 6.0, "centre_eV": -10.08, "lower_mark_eV": -10.1, "upper_mark_eV": -10.0}, "K 3p": {"electrons_per_atom": 6.0, "centre_eV": -12.76, "lower_mark_eV": -12.9, "upper_mark_eV": -12.7}, "In 5s": {"electrons_per_atom": 1.9, "centre_eV": -2.16, "lower_mark_eV": -3.8, "upper_mark_eV": 0.0}, "In 5p": {"electrons_per_atom": 0.8, "centre_eV": null, "lower_mark_eV": null, "upper_mark_eV": -1.9}, "Br 4p": {"electrons_per_atom": 5.7, "centre_eV": -1.84, "lower_mark_eV": -2.4, "upper_mark_eV": -1.5}}, "shares_within_0.3_eV_of_the_valence_band_top_percent": {"Br 4p": 53, "In 5s": 43, "the rest": 4}, "shares_within_0.3_eV_of_the_conduction_band_bottom_percent": {"In 5p": 64, "Br 4p": 6, "the rest": 30}, "shares_of_the_highest_filled_state_percent": {"Br 4p": 52, "In 5s": 45, "the rest": 2}, "shares_of_the_lowest_empty_state_percent": {"In 5p": 62, "Br 4p": 5, "the rest": 33}}, "structure": {"cell": {"a": 20.612, "b": 4.734, "c": 9.479, "beta": 102.95}, "sites": [["Rb", "2a", 0, 0, 0], ["Rb", "4i", 0.335, 0, 0.6649], ["K", "4i", 0.3327, 0, 0.1651], ["In", "2c", 0, 0, 0.5], ["Br", "4i", 0.1652, 0, 0.5933], ["Br", "4i", 0.1692, 0, 0.0779], ["Br", "4i", 0.4959, 0, 0.2538]], "relaxed_in": "r²SCAN+rVV10", "starting_structure": "a calculated one from the Alexandria database"}, "ground_state": {"method": "r²SCAN+rVV10", "program": "our DFT code", "energy_above_hull_meV_per_atom": 22, "magnetic_order": "none"}, "notes_on_the_results": {"notes": ["Part of In 5p lies far down, among the s bands, which pull its lower mark down to −14.1 eV, and can pull its centre too, which comes out at −3.76 eV, so neither is given as a value.", "The highest energy at which Rb 4p holds most of the states is −9.95 eV, and the next band begins 6.05 eV above that. The highest energy at which K 3p holds most of the states is −12.65 eV, and the next band begins 2.50 eV above that."]}, "run_times": {"this_property": ["Our DFT code, r²SCAN+rVV10 single point with density of states (12 atoms, 108 k-points, 864-point k-mesh for the density of states): 82 s on 16 vCPUs (Intel Xeon)."]}}